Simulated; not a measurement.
{"formula": "La2Cu", "space_group": "Cmcm", "property": "magnetic ground state among collinear orders", "method": {"name": "r²SCAN", "program": "dft", "known_error": "On metals with no moment on V to Ni or in an f shell in our tests, it told rightly whether a magnet has a net moment or is an antiferromagnet in 4 of 7, gave moments to 7 of 18 that have no magnetic order, and made weak magnets' moments several times too large. Its competing phases and elements may have used any of our builds. Put on one zero, their energies agreed within 0.13 meV per atom in nine of ten, but about one magnetic run in fifty ended in another state."}, "caution": "Some of these results are doubtful; see the notes after them.", "structure": {"cell": {"a": 3.719, "b": 17.085, "c": 5.38}, "sites": [["La", "4c", 0, 0.0708, 0.25], ["La", "4c", 0, 0.7835, 0.25], ["Cu", "4c", 0, 0.4241, 0.25]], "relaxed_in": "r²SCAN", "starting_structure": "a calculated one from the Alexandria database"}, "values": {"magnetic_order": "none", "kind_of_order_is_decided_in_this_method": true, "net_moment_μB_per_formula_unit": 0.0}, "ground_state": {"method": "r²SCAN", "program": "dft", "energy_above_hull_meV_per_atom": 71}, "notes_on_the_results": {"notes": ["The crystal lies 71 meV per atom above another structure of this formula, one built by analogy with a form of La₂Au, in space group Pnma.", "No lower state came from starting with parallel or opposed spins."]}}